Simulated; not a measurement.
{"fragment": "Co(CH3CH(CH2)NC(CH3)NCH(CH3)CH3)", "formula": "CoC8H16N2", "covered_by": "Si*, 24 in the cell, or 15.4 a nm²", "face": "CoSi(100)", "about": "Part of a network of reactions for the thermal atomic layer deposition of CoSi on itself. The slab was cut from the crystal at rev-vdW-DF2's lattice (a = 4.419 Å), and is 7.5 Å thick, with its lowest 50% of atoms held and Co and Si outermost. In rev-vdW-DF2 it had the lowest surface energy, by only 1 to 3%, of 29 endings of 6 low-index faces that aren't polar, each in its smallest cell, at chemical potentials midway between those of the film's equilibria with its two neighbouring solids. In rev-vdW-DF2's tests of this slab with Cl, CO and an adatom, a finer k-mesh than the energies' moved an energy of adsorption by up to 0.008 eV (0.5%), a wider cell (where the site was the same) by 0.005 eV (0.3%), and more held layers by 0.01 eV (0.7%), where the percentages are of those energies' mean size. The clean slab has no moment in rev-vdW-DF2, but r²SCAN+rVV10 has a magnetic state that is 20 meV an atom lower, which isn't used.", "method": "Plane-wave PAW DFT in our DFT code. rev-vdW-DF2 made the structures and vibrations, from starts that learned potentials proposed, and r²SCAN+rVV10, optB88-vdW and RPBE are single points on those structures. optB88-vdW is close kin to rev-vdW-DF2, so their agreement shows little. RPBE has no dispersion, so it binds large fragments too weakly, to the slab and to each other. A star marks what is adsorbed. Energies are electronic, with no zero-point energy unless they say so. PET-MAD ran with D3 dispersion. The slab is Co64Si64, with its lowest 64 atoms held, in a cell of 1.56 nm² by 27.5 Å, with a dipole correction. Its k-mesh is 2×2 shifted for structures and 2×2 shifted for energies, which are extrapolated from a Gaussian smearing of 0.2 eV. Each energy had a search for lower electronic states. rev-vdW-DF2's also tested for a magnet, and the other methods have spin only where it found one. In a bond or a structure the slab's atoms are marked (s) and the layer's (l), and z is from the slab's highest atom under the layer alone. Atoms count as bonded within 1.22 times the sum of their covalent radii plus 0.1 Å, and hollows of different stacking aren't told apart. Wavenumbers are with the slab held still, so by the reduced mass the stretch of a bond to one of its atoms is too low, by up to about half where that atom is much the lighter. The layer is held still too, so the stretch of a heavy atom's bond to one of its light atoms can be several times too low. The layer serves as the surface. Its atoms stay near their places in the lowest arrangement found in which all touch the slab, and none of the slab's moves by over about 1.8 Å. Each energy is taken against that layer alone. Whatever the equation names is added to the whole layer. Whether such a layer would form, or last at a process's temperature, isn't tested here.", "the_layer_alone_in_rev-vdW-DF2": {"copies_by_their_bonds": {"Si to 1 Co and 1 Si": 12, "Si to 1 Co and 2 Si": 6, "Si to 1 Co": 4, "Si to 2 Co and 2 Si": 2}, "contacts_of_bonding_length_between_copies": {"Si–Si": 36}}, "known_errors": ["Against 9 binding energies of H, O and small molecules on Ru, Rh and Ir, derived from measurements, the mean absolute error was 0.33 eV (29% of the mean size) in rev-vdW-DF2, 0.49 (43%) in r²SCAN+rVV10, 0.33 (29%) in optB88-vdW and 0.29 (25%) in RPBE. In rev-vdW-DF2, all of them were too strong. RPBE's error is mostly that of NH₃ and two alkanes, which it binds too weakly or not at all. In rev-vdW-DF2, 7 differences between them of over 0.2 eV (0.61 on average) were 25% off, and 100% had the right sign. So rev-vdW-DF2 missed our pass mark (0.2 eV and 25%, with differences under 50% off and 85% right in sign). Trends between faces are barely tested. No measured case had a halogen, a precursor or a large ligand, or was on Mo or a compound.", "In all 26 whole reactions that were checked against tabulated enthalpies (of metal halides, carbonyls and RuO₄), all four methods put the way from the gaseous precursor to the film too far uphill, by a mean 1.6 to 1.9 eV a molecule (47% to 57% of the mean size). Their spread doesn't show this error, and how it's shared among the steps is unknown.", "That check is of clean faces. Among spectators only two values were checked, water's binding among O on Ru and CO's barrier to burning among O on Rh (with 0.44 of a layer, against the measured 0.5), and the mean absolute error was 0.18 eV (20% of the mean size) in rev-vdW-DF2, 0.33 (37%) in r²SCAN+rVV10, 0.18 (21%) in optB88-vdW and 0.27 (30%) in RPBE. These are too few for a pass.", "A lower arrangement may exist. A fragment that is no step's reactant has seldom had such a start.", "Of 161 random states and tops on covered faces, a search twice as long from another seed found one lower by over 0.1 eV for 29 (18%), by 1.12 eV at most, and only a higher one for 25. It found one for 1 of the 2 that had none.", "In 14 random cases with no spin in the narrower cells, VASP's r²SCAN+rVV10 gave the saddles' heights over their two ends within 0.008 eV of this program's on average (1.0% of their mean size), and 0.04 eV at worst."], "search": "The learned potential PET-MAD relaxed 112 starts, and then 96 changes to the lowest. Another learned potential relaxed the lowest again, with more starts. DFT relaxed 4 of the proposed structures.", "reaction": "Co(solid) + 8 CH4(g) + 2 NH3(g) → Co(CH3CH(CH2)NC(CH3)NCH(CH3)CH3)* + 11 H2(g)", "its_energy_eV": {"covered": {"rev-vdW-DF2": 4.61, "r²SCAN+rVV10": 5.72, "optB88-vdW": 4.48, "RPBE": 7.68, "range": "3.20 eV, 57% of their mean size (1.24 eV without RPBE)", "signs": "agree"}, "clean": {"rev-vdW-DF2": 5.68, "r²SCAN+rVV10": 6.6, "optB88-vdW": 5.52, "RPBE": 9.0}}, "rise_from_the_clean_face_eV": {"rev-vdW-DF2": -1.07, "r²SCAN+rVV10": -0.88, "optB88-vdW": -1.04, "RPBE": -1.33, "range": "0.45 eV, 42% of their mean size (0.19 eV without RPBE)", "signs": "agree"}, "in_rev-vdW-DF2": {"bonded": "Co to 6 Si; C to 1 Si; N to 1 Si", "bonded_on_the_clean_face": "Co to 3 Co and 2 Si; C to 1 Si; N to 1 Co", "bonds_to_the_slab_Å": {"Co1–Si(l)": [2.25, 2.28, 2.28, 2.3, 2.38], "Co1–Si(s)": [2.51], "C2–Si(l)": [1.91], "N17–Si(l)": [1.78]}, "own_bonds_Å": {"C2–C5": 1.52, "C5–C7": 1.53, "Co1–N11": 2.05, "C5–N11": 1.48, "N11–C12": 1.32, "C12–C13": 1.51, "C12–N17": 1.36, "N17–C18": 1.49, "C18–C20": 1.53, "C18–C24": 1.53}, "bader_charge_e": -1.64, "bader_charges_e": {"Co1": -0.33, "C2": -0.62, "C5": 0.34, "C7": 0.01, "N11": -1.08, "C12": 1.0, "C13": 0.02, "N17": -1.44, "C18": 0.34, "C20": 0.02, "C24": 0.02}, "work_function_eV": {"the_layer_alone": 4.55, "with_it": 3.56}, "structure_Å": "Co1 0.00 0.00 2.19; C2 1.43 2.20 4.03; H3 1.60 3.26 4.25; H4 2.33 1.64 4.35; C5 0.19 1.68 4.75; H6 0.45 1.57 5.81; C7 -0.99 2.65 4.63; H8 -0.72 3.65 5.01; H9 -1.87 2.29 5.19; H10 -1.29 2.75 3.58; N11 -0.22 0.36 4.20; C12 -0.84 -0.47 5.02; C13 -0.85 -0.27 6.51; H14 -1.31 -1.11 7.03; H15 0.18 -0.16 6.89; H16 -1.40 0.64 6.78; N17 -1.51 -1.52 4.47; C18 -2.20 -2.64 5.16; H19 -2.53 -3.28 4.32; C20 -3.48 -2.21 5.89; H21 -4.11 -1.62 5.22; H22 -3.28 -1.62 6.80; H23 -4.05 -3.11 6.19; C24 -1.26 -3.52 5.99; H25 -1.78 -4.45 6.25; H26 -0.37 -3.78 5.40; H27 -0.92 -3.05 6.92; Si(s) 1.01 -0.18 -0.10; Si(l) -0.13 -2.16 1.21; Si(l) 1.31 1.83 2.16; Si(l) -1.74 -1.42 2.71; Si(l) -1.96 0.64 1.24; Si(l) 2.01 -1.09 2.13"}, "notes": ["Co(CH3CH(CH2)NC(CH3)NCH(CH3)CH3)* is bound differently on the clean face (Co to 3 Co and 2 Si; C to 1 Si; N to 1 Co), so the two faces' values are of unlike states."], "doubts": ["Some of these results are doubtful; see the notes after them."], "notes_on_the_results": {"doubts": ["Co(CH3CH(CH2)NC(CH3)NCH(CH3)CH3)* moves distant atoms of the slab or the layer by up to 1.03 Å, so its energy may include a change of the face itself.", "Co(CH3CH(CH2)NC(CH3)NCH(CH3)CH3)* on the clean face has a moment, but r²SCAN+rVV10 would make the whole slab a magnet. So that method ran without spin, and its energy includes rev-vdW-DF2's change with spin, of -0.00 eV.", "The layer itself may not last. In rev-vdW-DF2 a structure of it in which a copy rose out of contact with the slab lay 0.13 eV lower, and was set aside."]}, "run_times": ["a search for a fragment's layers with the learned potential PET-MAD (160 atoms): 7,965 s on 16 vCPUs (AMD EPYC).", "anneals by molecular dynamics, and relaxations with a learned potential, and not DFT (152 atoms): 107 s on one shared H100.", "relaxations with a learned potential, and not DFT, 2 runs (152 to 179 atoms): 2 to 27 s each on one shared H100.", "rev-vdW-DF2 relaxation of a slab in our DFT code, 9 runs (152 to 179 atoms): 182 to 1,792 s each on 16 vCPUs (AMD EPYC, Intel Xeon).", "rev-vdW-DF2 single point on a slab in our DFT code, with a search for lower electronic states, 5 runs (152 to 179 atoms): 63 to 1,423 s each on 16 vCPUs (AMD EPYC, Intel Xeon).", "a search for a fragment's poses with the learned potential PET-MAD (179 atoms): 4,060 s on 16 vCPUs (Intel Xeon).", "r²SCAN+rVV10 single point on a slab in our DFT code, with a search for lower electronic states, 2 runs (152 to 179 atoms): 427 to 882 s each on 16 vCPUs (Intel Xeon).", "optB88-vdW single point on a slab in our DFT code, with a search for lower electronic states, 2 runs (152 to 179 atoms): 55 to 75 s each on 16 vCPUs (AMD EPYC).", "RPBE single point on a slab in our DFT code, with a search for lower electronic states, 2 runs (152 to 179 atoms): 45 to 90 s each on 16 vCPUs (AMD EPYC, Intel Xeon).", "rev-vdW-DF2 force constants of an adsorbate by finite differences in our DFT code, 5 runs (179 atoms): 1,178 to 1,313 s each on 16 vCPUs (AMD EPYC, Intel Xeon)."]}